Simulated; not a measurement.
{"formula": "KAs", "space_group": "P2_12_12_1", "property": "Raman spectrum", "method": {"name": "harmonic modes at Γ, from force constants by displacements in r²SCAN+rVV10, and Born charges and Raman tensors by perturbation theory in r²SCAN, with Placzek's formula for a powder's areas at 532 nm and 300 K, off resonance", "program": "The DFT code, with our own scripts for the modes, their symmetries and their areas", "known_error": "In our tests on 40 insulators, half of 110 measured Raman lines were met within 1.4%, and nine in ten within 7%; the line of largest area was the one that is measured strongest in 8 of 10 crystals (whose spectra we took from memory), and no efficiency was set against a measured one."}, "notes": ["Strongest means of largest area. Widths aren't calculated, and a narrow line may stand taller.", "Only a few kinds of bond are examined in naming a mode's motion, so it may also stretch others.", "Polar modes are given at their transverse frequencies, with only the Raman area that is scattered within about 15 cm⁻¹ of those. Their longitudinal and oblique waves scatter at other frequencies, and are left out of the lines, the total and the shares.", "Stability away from Γ wasn't calculated."], "caution": "Some of these results are doubtful; see the notes after them.", "values": {"lines_allowed_by_symmetry": 45, "strongest_line_cm-1": 122, "strongest_line_percent_of_area": 13, "strongest_line_efficiency_1e-9_per_cm_per_sr": 340, "total_efficiency_1e-9_per_cm_per_sr": 2700, "lines": [{"frequency_cm-1": 30, "symmetry": "B1", "area_percent_of_strongest": null, "kinetic_energy_and_motion": "As 71%, K 29%"}, {"frequency_cm-1": 42, "symmetry": "A", "area_percent_of_strongest": null, "kinetic_energy_and_motion": "As 52%, K 48%"}, {"frequency_cm-1": 48, "symmetry": "A", "area_percent_of_strongest": null, "kinetic_energy_and_motion": "As 59%, K 41%"}, {"frequency_cm-1": 57, "symmetry": "B2", "area_percent_of_strongest": 2, "kinetic_energy_and_motion": "K 71%, As 29%"}, {"frequency_cm-1": 62, "symmetry": "B3", "area_percent_of_strongest": 15, "kinetic_energy_and_motion": "As 65%, K 35%"}, {"frequency_cm-1": 72, "symmetry": "A", "area_percent_of_strongest": 29, "kinetic_energy_and_motion": "K 51%, As 49%"}, {"frequency_cm-1": 74, "symmetry": "B3", "area_percent_of_strongest": 18, "kinetic_energy_and_motion": "K 71%, As 29%"}, {"frequency_cm-1": 80, "symmetry": "B2", "area_percent_of_strongest": 1, "kinetic_energy_and_motion": "As 58%, K 42%"}, {"frequency_cm-1": 81, "symmetry": "B1", "area_percent_of_strongest": 1, "kinetic_energy_and_motion": "K 84%, As 16%"}, {"frequency_cm-1": 84, "symmetry": "A", "area_percent_of_strongest": 74, "kinetic_energy_and_motion": "K 67%, As 33%"}, {"frequency_cm-1": 92, "symmetry": "B1", "area_percent_of_strongest": 8, "kinetic_energy_and_motion": "K 72%, As 28%"}, {"frequency_cm-1": 95, "symmetry": "B3", "area_percent_of_strongest": 7, "kinetic_energy_and_motion": "K 58%, As 42%"}, {"frequency_cm-1": 96, "symmetry": "A", "area_percent_of_strongest": 12, "kinetic_energy_and_motion": "K 88%"}, {"frequency_cm-1": 99, "symmetry": "B2", "area_percent_of_strongest": "<1", "kinetic_energy_and_motion": "K 82%, As 18%"}, {"frequency_cm-1": 104, "symmetry": "B2", "area_percent_of_strongest": 18, "kinetic_energy_and_motion": "K 55%, As 45%"}, {"frequency_cm-1": 107, "symmetry": "B2", "area_percent_of_strongest": 3, "kinetic_energy_and_motion": "As 50%, K 50%"}, {"frequency_cm-1": 107, "symmetry": "A", "area_percent_of_strongest": 22, "kinetic_energy_and_motion": "As 52%, K 48%"}, {"frequency_cm-1": 110, "symmetry": "B3", "area_percent_of_strongest": 20, "kinetic_energy_and_motion": "K 73%, As 27%"}, {"frequency_cm-1": 112, "symmetry": "B1", "area_percent_of_strongest": 8, "kinetic_energy_and_motion": "K 71%, As 29%"}, {"frequency_cm-1": 114, "symmetry": "B1", "area_percent_of_strongest": 17, "kinetic_energy_and_motion": "K 73%, As 27%"}, {"frequency_cm-1": 116, "symmetry": "B1", "area_percent_of_strongest": 16, "kinetic_energy_and_motion": "As 63%, K 37%"}, {"frequency_cm-1": 122, "symmetry": "B3", "area_percent_of_strongest": 11, "kinetic_energy_and_motion": "K 91%"}, {"frequency_cm-1": 122, "symmetry": "A", "area_percent_of_strongest": 100, "kinetic_energy_and_motion": "K 75%, As 25%"}, {"frequency_cm-1": 126, "symmetry": "B2", "area_percent_of_strongest": 22, "kinetic_energy_and_motion": "K 62%, As 38%"}, {"frequency_cm-1": 128, "symmetry": "B2", "area_percent_of_strongest": 6, "kinetic_energy_and_motion": "K 93%"}, {"frequency_cm-1": 135, "symmetry": "B3", "area_percent_of_strongest": 26, "kinetic_energy_and_motion": "As 56%, K 44%"}, {"frequency_cm-1": 137, "symmetry": "A", "area_percent_of_strongest": 8, "kinetic_energy_and_motion": "K 53%, As 47%"}, {"frequency_cm-1": 138, "symmetry": "B1", "area_percent_of_strongest": 5, "kinetic_energy_and_motion": "K 84%, As 16%"}, {"frequency_cm-1": 141, "symmetry": "B3", "area_percent_of_strongest": 27, "kinetic_energy_and_motion": "K 53%, As 47%"}, {"frequency_cm-1": 143, "symmetry": "B3", "area_percent_of_strongest": 7, "kinetic_energy_and_motion": "As 50%, K 50%"}, {"frequency_cm-1": 149, "symmetry": "A", "area_percent_of_strongest": 3, "kinetic_energy_and_motion": "K 71%, As 29%"}, {"frequency_cm-1": 149, "symmetry": "B2", "area_percent_of_strongest": 7, "kinetic_energy_and_motion": "As 51%, K 49%"}, {"frequency_cm-1": 152, "symmetry": "B1", "area_percent_of_strongest": 3, "kinetic_energy_and_motion": "As 51%, K 49%"}, {"frequency_cm-1": 152, "symmetry": "B3", "area_percent_of_strongest": 8, "kinetic_energy_and_motion": "K 78%, As 22%"}, {"frequency_cm-1": 160, "symmetry": "A", "area_percent_of_strongest": 73, "kinetic_energy_and_motion": "As 57%, K 43%"}, {"frequency_cm-1": 162, "symmetry": "B1", "area_percent_of_strongest": 3, "kinetic_energy_and_motion": "K 57%, As 43%"}, {"frequency_cm-1": 162, "symmetry": "B2", "area_percent_of_strongest": 8, "kinetic_energy_and_motion": "K 55%, As 45%"}, {"frequency_cm-1": 197, "symmetry": "B3", "area_percent_of_strongest": 12, "kinetic_energy_and_motion": "As 94%; stretches As–As"}, {"frequency_cm-1": 199, "symmetry": "A", "area_percent_of_strongest": 80, "kinetic_energy_and_motion": "As 90%; stretches As–As"}, {"frequency_cm-1": 206, "symmetry": "A", "area_percent_of_strongest": 90, "kinetic_energy_and_motion": "As 94%; stretches As–As"}, {"frequency_cm-1": 206, "symmetry": "B3", "area_percent_of_strongest": 18, "kinetic_energy_and_motion": "As 93%; stretches As–As"}, {"frequency_cm-1": 209, "symmetry": "B2", "area_percent_of_strongest": 3, "kinetic_energy_and_motion": "As 96%; stretches As–As"}, {"frequency_cm-1": 212, "symmetry": "B1", "area_percent_of_strongest": "<1", "kinetic_energy_and_motion": "As 95%; stretches As–As"}, {"frequency_cm-1": 216, "symmetry": "B1", "area_percent_of_strongest": "<1", "kinetic_energy_and_motion": "As 96%; stretches As–As"}, {"frequency_cm-1": 216, "symmetry": "B2", "area_percent_of_strongest": "<1", "kinetic_energy_and_motion": "As 97%; stretches As–As"}], "optical_modes_by_where_symmetry_allows_them": {"Raman": "12A", "Raman and infrared": "11B1 + 11B2 + 11B3"}, "mean_electronic_permittivity": 6.52}, "structure": {"cell": {"a": 6.398, "b": 6.62, "c": 11.515}, "sites": [["K", "4a", 0.0962, 0.1072, 0.4172], ["K", "4a", 0.1714, 0.343, 0.7838], ["As", "4a", 0.0914, 0.5633, 0.5315], ["As", "4a", 0.1726, 0.1777, 0.1142]], "relaxed_in": "r²SCAN+rVV10", "starting_structure": "a measured one from the Crystallography Open Database"}, "ground_state": {"method": "r²SCAN+rVV10", "program": "dft", "energy_above_hull_meV_per_atom": 0, "magnetic_order": "none"}, "notes_on_the_results": {"notes": ["Its lines under 50 cm⁻¹ aren't counted among the strongest, in the shares or in the efficiencies. They lie close to the laser's own line, and their areas go nearly as the inverse square of an unsure frequency. As calculated, and in percent of the strongest line above 50 cm⁻¹, those areas are 3 at 30, 8 at 42 and 71 at 48 cm⁻¹.", "The line at 206 cm⁻¹ is 90% as strong as the strongest, so a small error could make them change places.", "In the vibration at 122 cm⁻¹, with the largest move of an atom taken as 0.1 Å, the first-order changes of length include +0.01 to +0.02 Å for As–As (2.48 to 2.50 Å long, and changing most at 2.50) and −0.10 to +0.06 Å for K–As (3.28 to 3.86 Å long, and changing most at 3.30).", "For the three strongest lines above 50 cm⁻¹, the sites with at least 15% of the kinetic energy are: K1 (55%), As1 (21%) and K2 (20%) in the A line at 122 cm⁻¹; As1 (55%) and As2 (39%) in the A line at 206 cm⁻¹; As1 (54%) and As2 (37%) in the A line at 199 cm⁻¹. An element's sites are numbered in the structure's order.", "With a least direct gap of only 1.00 eV in r²SCAN+rVV10, the Raman strengths are rough, and in our test a gap of 1.2 eV gave ZnO the wrong strongest line. They grow fast as a gap narrows, so any error in the gap shows in them, and a laser of 2.33 eV that is near the real gap, or above it, gives other strengths, by resonance.", "The remaining notes are on the crystal's structure and ground state.", "At its size, the gap in r²SCAN+rVV10 is typically 20 to 40% too narrow, by our tests, and can be under half the real one."]}, "run_times": {"this_property": ["r²SCAN+rVV10 finite-difference Γ-point phonons with their ground state (16 atoms, 48 k-points): 2.5 min on 16 vCPUs (AMD EPYC).", "r²SCAN DFPT permittivity and Born charges with their ground state (16 atoms, 48 k-points, 224-point k-mesh for the density and further k-points of its own for the field's response): 1.9 min on 16 vCPUs (AMD EPYC).", "r²SCAN DFPT Raman tensors and χ⁽²⁾ with their ground state (16 atoms, 32 k-points, 405-point k-mesh for the density and further k-points of its own for the field's response): 28 min on 16 vCPUs (Intel Xeon).", "Together these used 8.7 vCPU-hours."]}}